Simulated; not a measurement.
{"formula": "PdAuSb4", "space_group": "P2_1/c", "property": "Bader charges", "method": {"name": "r²SCAN, with Bader's analysis of the density", "program": "our DFT code", "known_error": "In our tests on over 100 crystals, our DFT code's and VASP's mean charges of an element differed by 0.01 e in the median, and by about 0.3 e at most, in perchlorates, where our DFT code's match a calculation with all the electrons."}, "notes": ["Sites are numbered by element in the order of the structure's list, and are given only where an element's atoms differ by 0.05 e or more.", "A Bader charge is not an oxidation state: in a salt it's usually smaller, and in an alloy it also counts how the atoms share the space.", "Our own script averages the atoms' charges, and gives any maximum of the density on a bond between two like atoms of a non-metal or metalloid to those atoms.", "Electrons between the atoms, as in an electride, count as an atom's unless the density has a maximum there.", "The values leave out spin–orbit coupling."], "structure": {"cell": {"a": 6.625, "b": 6.626, "c": 6.624, "beta": 90.25}, "sites": [["Pd", "2a", 0, 0, 0], ["Au", "2d", 0.5, 0, 0.5], ["Sb", "4e", 0.1168, 0.1287, 0.3716], ["Sb", "4e", 0.3681, 0.6206, 0.3795]], "relaxed_in": "r²SCAN", "starting_structure": "a calculated one from the Alexandria database"}, "values": {"mean_charges_e": {"Pd": -0.52, "Au": -0.69, "Sb": 0.3}, "charges_of_unlike_sites_e": {"Sb1": 0.27, "Sb2": 0.33}, "mean_basin_volumes_Å3": {"Pd": 20.0, "Au": 23.8, "Sb": 25.4}}, "ground_state": {"method": "r²SCAN", "program": "our DFT code", "energy_above_hull_meV_per_atom": 0, "magnetic_order": "none"}, "run_times": {"this_property": ["Our DFT code, r²SCAN single point with Bader charges (12 atoms, 320 k-points): 26 s on 16 vCPUs (AMD EPYC)."]}}